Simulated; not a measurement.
{"formula": "ZnSe", "space_group": "F-43m", "property": "point defect", "of": {"defect": "Cr on Zn's site"}, "method": {"name": "HSE06 supercell at one k-point, with the atoms relaxed from where r²SCAN left them after a search in PBEsol, and corrected for its size, with r²SCAN's changes of energy in a larger supercell of 128 atoms", "program": "VASP 6.6.1, with our DFT code for the band gap and the permittivities, and pydefect 0.10.1 for the correction", "known_error": "Twelve levels of V to Ni in five semiconductors, none an oxide or halide, lay 0.2 eV too near the valence band on average and up to 0.75; those tests had no larger supercell and no relaxation in the hybrid."}, "notes": ["Only the nearest neighbours are listed, so longer bonds may be left out.", "The remaining notes are on the crystal's structure and ground state.", "The gap in r²SCAN is typically 20 to 30% too narrow, by our tests."], "caution": "Some of these results are doubtful; see the notes after them.", "values": {"host_band_gap_eV": 2.42, "stable_charges": [1, 0, -1], "transition_levels": [{"charges": "+1/0", "above_valence_band_eV": 0.52, "below_conduction_band_eV": 1.89}, {"charges": "0/-1", "above_valence_band_eV": 2.15, "below_conduction_band_eV": 0.26}], "capture_of_a_carrier": {"charge_before": 1, "captures": "electron", "zero_phonon_line_eV": 1.89, "relaxation_energy_eV": 0.36, "mean_phonon_energy_meV": 23, "huang_rhys_factor": 15.3, "classical_barrier_to_nonradiative_capture_eV": 1.63, "emission_peak_if_radiative_eV": 1.53, "emission_width_at_300_K_eV": 0.33}}, "measured": ["Measured on ZnSe (F-43m): defect level above the valence band 0.44 eV (for Cr, single donor (0/+)).", "Measured on ZnSe (F-43m): defect level above the valence band 2.24 eV (for Cr, single acceptor (0/-), optical value).", "Measured on ZnSe (F-43m): defect level above the valence band 2.26 eV (for Cr, acceptor (-/0), substitutional on cation site).", "Measured on ZnSe (F-43m): defect level above the valence band 0.46 eV (for Cr, donor (0/+), substitutional on cation site).", "Measured on ZnSe (F-43m): defect level above the valence band 2.1 eV (for Cr, acceptor (-/0), substitutional on cation site)."], "structure": {"cell": {"a": 5.666}, "sites": [["Zn", "4a", 0, 0, 0], ["Se", "4c", 0.25, 0.25, 0.25]], "relaxed_in": "r²SCAN", "starting_structure": "a measured one from the Crystallography Open Database"}, "ground_state": {"method": "r²SCAN", "program": "our DFT code", "energy_above_hull_meV_per_atom": 0, "magnetic_order": "none"}, "notes_on_the_results": {"notes": ["Charges from +4 to −2 were calculated, in a supercell of 54 atoms whose images lie 12.0 Å apart. There, at one mean-value k-point, away from Γ, VASP relaxed 38 defect structures with PBEsol, and then, with r²SCAN, the best at each charge that the defect held. A relaxation stops, often at its first step in the second functional, once it is predicted to gain under 4 meV more in the first or 8 meV in the second, and that gain is counted. One that runs out of steps may have up to 50 meV left. The size correction (after Kumagai and Oba) uses a static permittivity of 9.5.", "VASP then relaxed the perfect cell and six of the defect's structures in HSE06, on the same lattice. The perfect cell's atoms hardly moved. The valence-band top is the perfect cell's highest level, moved by r²SCAN's step from its k-point to the true top, and the gap of 2.4 eV is HSE06's by our DFT code.", "With r²SCAN, VASP also relaxed the states that are stable or nearly so in a larger supercell, of 128 atoms whose images lie 16.0 Å apart, and corrected them likewise. That changed their energies by −0.02 eV at +2, +0.06 eV at +1, +0.05 eV at 0 and −0.03 eV at −1. HSE06 wasn't run in that cell, and its energies at those charges are given the same changes.", "As the Fermi level rises through the gap, the defect's charge goes from +1 to 0, then −1. (+1/0) lies 0.52 eV above the valence-band top and 1.89 eV below the conduction-band bottom. (0/−1) lies 2.15 eV above the valence-band top and 0.26 eV below the conduction-band bottom.", "Counting from the valence-band top, the study from r²SCAN's energies, in the same gap, has (+2/+1) at 0.03 eV; (+1/0) at 0.82 eV; (0/−1) at 2.02 eV.", "At a charge of +1, with three unpaired electrons and 88% of the atoms' spin on one Cr, it has 4 Se at 2.44 Å, where Zn had 4 Se at 2.45 Å. At a charge of 0, with four unpaired electrons and 95% of the atoms' spin on one Cr, it has 4 Se at 2.49 to 2.54 Å, where Zn had 4 Se at 2.45 Å. At a charge of −1, with five unpaired electrons and 95% of the atoms' spin on one Cr, it has 4 Se at 2.53 Å, where Zn had 4 Se at 2.45 Å.", "The defect's own relaxation in HSE06 gained 0.10 eV at +4, 0.00 eV at +2, 0.01 eV at +1, 0.00 eV at 0, 0.00 eV at −1 and 0.01 eV at −2.", "At a charge of +1 the defect can capture an electron from the conduction-band bottom, which frees 1.89 eV. The atoms then move, by 3.2 amu^½ Å in mass-weighted distance, and give 0.36 eV to phonons, so the emission peaks at 1.53 eV. Of that relaxation, 0.09 eV is the correction for the cell's size, mostly for the ions' polarisation beyond it. The motion and its forces are only those within the cell. By the forces that set off that motion, the phonons' mean energy is 23 meV, and so the Huang–Rhys factor is 15. That makes the band 0.22 eV wide at half its height in the cold, and 0.33 eV at 300 K. The two states' parabolas cross 1.6 eV up, which is the classical barrier to capture without light. Any error in HSE06's gap passes into these energies. Stiff modes rule the phonons' mean energy, so the Huang–Rhys factor is a lower bound. This isn't the light of a transition within Cr's own d or f shells, which wasn't calculated. In our one test, HSE06 put the emission of C in GaN 0.6 eV too low.", "At a charge of +2 at least one starting structure didn't settle, or rearranged the whole cell, and is left out. Where Cr has a partly filled d or f shell, its levels are less sure, since its starting structures and spins are r²SCAN's, and a hybrid too can misplace such a shell.", "HSE06 often makes so wide a gap too narrow, by a few tenths of an eV or, in the widest, by over 2 eV, so levels may lie further from one edge or both than is given, and one just inside the true gap may be missed."]}, "run_times": {"this_property": ["Our DFT code, r²SCAN single point (2 atoms, 6×6×6 k-mesh): 4 s on 4 vCPUs (Intel Xeon).", "Our DFT code, HSE06 single point (2 atoms, 6×6×6 k-mesh): 4 s on 16 vCPUs (Intel Xeon).", "Our DFT code, r²SCAN single point with band energies (2 atoms, 7×7×7 k-mesh, bands at 4 k-points): 4 s on 4 vCPUs (Intel Xeon).", "Our DFT code, r²SCAN DFPT Γ-point phonons, permittivity and Born charges with their ground state (2 atoms, 7×7×7 k-mesh, 10×10×10 k-mesh for the density and further k-points of its own for the field's response): 21 s on 4 vCPUs (Intel Xeon).", "pydefect, finite-size charge corrections, 44 runs: 1 to 4 s each on 4 vCPUs, summing to 1.9 min.", "Its runs, timed or not, include those on the perfect crystal, and the semilocal search for the defect's structures."]}}